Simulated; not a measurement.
{"formula": "K2Li3FeO4", "space_group": "P2_1/c", "property": "altermagnetism and spin splitting", "method": {"name": "r²SCAN+U (U = 2.5 eV on Fe)", "program": "dft", "known_error": "Its classing of a given order agreed with a second analysis for all 137 antiferromagnets in our tests, so it is as sure as the calculated order and structure."}, "notes": ["The remaining notes are on the crystal's structure and ground state.", "In our tests on oxides, the gap in r²SCAN with a U missed measured ones by 0.5 eV on average, and was about as often too wide as too narrow.", "r²SCAN+U can choose the wrong magnetic order, or give one to a crystal that really has none."], "values": {"is_altermagnet": false, "largest_spin_moment_within_a_sphere_μB": 3.71, "best_other_order_less_best_altermagnet_meV_per_magnetic_atom": -1.3}, "structure": {"cell": {"a": 5.546, "b": 8.745, "c": 10.975, "beta": 111.3}, "sites": [["K", "4e", 0.2019, 0.007, 0.3605], ["K", "4e", 0.2182, 0.2257, 0.6081], ["Li", "4e", 0.1194, 0.7386, 0.7007], ["Li", "4e", 0.1256, 0.0079, 0.9286], ["Li", "4e", 0.404, 0.5349, 0.2967], ["Fe", "4e", 0.4001, 0.712, 0.563], ["O", "4e", 0.2426, 0.549, 0.6225], ["O", "4e", 0.2418, 0.1763, 0.8553], ["O", "4e", 0.265, 0.6895, 0.3791], ["O", "4e", 0.2803, 0.6063, 0.1154]], "relaxed_in": "r²SCAN+U (U = 2.5 eV on Fe)", "starting_structure": "a calculated one from the Materials Project"}, "ground_state": {"method": "r²SCAN+U", "program": "dft", "energy_above_hull_meV_per_atom": 0, "magnetic_order": "antiferromagnetic"}, "notes_on_the_results": {"notes": ["In the calculated order, spins are opposed in all of the Fe–Fe pairs at 4.24 Å and in all at 5.44 Å. The real crystal's pattern can be another.", "It isn't an altermagnet, since an inversion takes one spin's atoms to the other's, which makes the two spins' bands the same at every k-point. Of the orders that were searched, the best altermagnet lies 1.3 meV per Fe higher. That compares the best order of each sort on the structure and k-points of the search's rougher runs, and so leaves out what each gains by relaxing."]}}